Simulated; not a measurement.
{"formula": "BeMoN2", "space_group": "P6_3mc", "property": "electric field gradients and quadrupole couplings", "method": {"name": "r²SCAN", "program": "dft", "known_error": "In our tests on 74 crystals, 83 quadrupole couplings of various elements lay typically 10% from the measured ones, and within 25% four times in five, though small ones can be far off."}, "notes": ["The gradients are for atoms at rest. Vzz is the tensor's principal value of largest size. A coupling is the size of eQVzz/h, for the isotope's tabulated quadrupole moment Q (Stone, IAEA, INDC(NDS)-0833, 2021). A site's number counts its element's sites in the structure's order."], "caution": "The crystal's structure or ground state is in some doubt; see the notes after the results.", "structure": {"cell": {"a": 2.83, "c": 10.313}, "sites": [["Be", "2b", "1/3", "2/3", 0], ["Mo", "2b", "1/3", "2/3", 0.2238], ["N", "2b", "1/3", "2/3", 0.5867], ["N", "2b", "1/3", "2/3", 0.8439]], "relaxed_in": "r²SCAN", "starting_structure": "a guess, made by putting other elements into another crystal's structure, and relaxing or resizing it with learned potentials"}, "values": {"sites": {"Be": {"Vzz_1e21_V_per_m2": -0.76, "asymmetry": 0.0, "isotope": "9Be", "quadrupole_coupling_size_MHz": 0.974, "highest_NQR_line_MHz": 0.487}, "Mo": {"Vzz_1e21_V_per_m2": -5.39, "asymmetry": 0.0, "isotope": "95Mo", "quadrupole_coupling_size_MHz": 2.87, "highest_NQR_line_MHz": 0.86}, "N1": {"Vzz_1e21_V_per_m2": -1.2, "asymmetry": 0.0, "Vzz_axis": "along c", "isotope": "14N", "quadrupole_coupling_size_MHz": 0.592, "highest_NQR_line_MHz": 0.444}, "N2": {"Vzz_1e21_V_per_m2": -2.37, "asymmetry": 0.0, "Vzz_axis": "along c (towards a neighbouring Be)", "isotope": "14N", "quadrupole_coupling_size_MHz": 1.17, "highest_NQR_line_MHz": 0.878}}}, "ground_state": {"method": "r²SCAN", "program": "dft", "energy_above_hull_meV_per_atom": 49, "magnetic_order": "none"}, "notes_on_the_results": {"notes": ["By Löwdin's projections, N1's p orbital along the axis of Vzz holds 1.43 electrons, and the two across it 1.37 each on average; N2's p orbital along the axis of Vzz holds 1.45 electrons, and the two across it 1.34 each on average. These counts move charge from anions to cations, so they compare only between sites with like neighbours, and to about 0.03 electron. In our tests an imbalance of under 0.2 electron followed the gradient poorly.", "The remaining notes are on the crystal's structure and ground state.", "The crystal lies 49 meV per atom above another structure of this formula, one from our own calculations in space group P6_3mc too but with its atoms arranged differently.", "At its size, the gap in r²SCAN is typically 20 to 40% too narrow, by our tests, and can be under half the real one."]}, "run_times": {"this_property": ["r²SCAN single point with electric field gradients (8 atoms, 676 k-points): 10 s on 4 vCPUs (Intel Xeon).", "r²SCAN single point (8 atoms, 676 k-points): 12 s on 4 vCPUs (Intel Xeon).", "Together these used 88 vCPU-seconds."]}}